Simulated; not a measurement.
{"formula": "Ti3Pd4Zn2", "space_group": "C2/m", "property": "orbital make-up of the electronic states", "method": {"name": "r²SCAN, with Löwdin's projections of the states", "program": "our DFT code", "known_error": "In our tests on 61 crystals, our DFT code and VASP agreed within 0.05 eV on a centre and 1 point on a share nine times in ten, but another choice of orbitals often changes a share by 10 to 60% of itself, and typically moves a centre by 0.1 eV, or by 0.3 for an early metal's d and 0.7 for a metal's p."}, "notes": ["Our DFT code projects the states on free atoms' orbitals, made orthogonal by Löwdin's method, and our own script averages over energy, so counts and shares are approximate.", "A shell's centre is the mean energy of the middle 80% of its filled states, over all its element's atoms, and its marks are the means around their 10% and 90% points. Its count includes its share of the bonds, so a formally empty shell has one too.", "In our tests against measurement (in arXiv:1505.05245 and arXiv:2007.11150), r²SCAN put the d states of Zn and Cd 1.6 to 3.2 eV too high.", "Energies are from the Fermi level, and states are counted down to −12 eV, or −17 for Ti 3d and Zn 3d. A shell may have gaps between its marks, so its centre is a mean and needn't be a level. Weight in a distant band can pull a mark far out, and the centre too.", "Densities of states are of both spins, and are converged to about 5%, except beside narrow peaks and in dips. Those at the Fermi level are averaged over about 0.1 eV, so beside a steep edge they take in its tail.", "The rest of the states lies in shells that aren't named, such as most elements' outer s, or in no orbital, as between the atoms. Most metals' empty p shells aren't projected on, so their neighbours' counts and shares take in part of that weight.", "The remaining notes are on the crystal's structure and ground state.", "r²SCAN can give a metal moments that are too large, or that the real one lacks, and can choose the wrong order."], "values": {"filled_shells": {"Ti 3d": {"electrons_per_atom": 2.9, "centre_eV": -1.89, "lower_mark_eV": -4.9, "upper_mark_eV": -0.3}, "Pd 4d": {"electrons_per_atom": 9.3, "centre_eV": -3.76, "lower_mark_eV": -5.2, "upper_mark_eV": -2.3}, "Zn 3d": {"electrons_per_atom": 9.9, "centre_eV": -7.43, "lower_mark_eV": -7.5, "upper_mark_eV": -6.9}}, "states_at_the_fermi_level_per_eV_per_atom": 0.53, "mean_states_per_eV_per_atom_in_ranges_from_the_fermi_level": {"−1.5 to 0 eV": 0.58, "−0.3 to 0 eV": 0.57, "0 to 0.3 eV": 0.53, "0 to 1.5 eV": 0.88}, "shares_at_the_fermi_level_percent": {"Ti 3d": 64, "Pd 4d": 16, "the rest": 19}, "states_at_the_fermi_level_per_eV_per_atom_of_its_element": {"Ti 3d": 1.02, "Pd 4d": 0.19, "Zn 3d": 0.011}}, "structure": {"cell": {"a": 8.369, "b": 4.004, "c": 8.229, "beta": 103.89}, "sites": [["Ti", "2a", 0, 0, 0], ["Ti", "4i", 0.326, 0, 0.4292], ["Pd", "4i", -0.0038, 0, 0.3279], ["Pd", "4i", 0.3338, 0, 0.1038], ["Zn", "4i", 0.3387, 0, 0.7782]], "relaxed_in": "r²SCAN", "starting_structure": "a calculated one from the Alexandria database"}, "ground_state": {"method": "r²SCAN", "program": "our DFT code", "energy_above_hull_meV_per_atom": 23, "magnetic_order": "antiferromagnetic"}, "notes_on_the_results": {"notes": ["Within 1.5 eV of the Fermi level the density of states, per eV and atom and averaged over about 0.1 eV, is highest (1.21) at +1.40 eV. Within 1.5 eV of the Fermi level it is lowest (0.43) at −1.30 eV."]}, "run_times": {"this_property": ["Our DFT code, r²SCAN single point with density of states (18 atoms, 405 k-points, 2,312-point k-mesh for the density of states, spin-polarised): 3.0 min on 16 vCPUs (AMD EPYC)."]}}